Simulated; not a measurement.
{"formula": "CuCdZnF6", "space_group": "C2/c", "property": "electric field gradients and quadrupole couplings", "method": {"name": "r²SCAN+U (U = 3 eV on Cu)", "program": "dft", "known_error": "In our tests on 74 crystals, none a known magnet or with a U, 83 quadrupole couplings lay typically 10% from the measured ones, but small ones can be far off, and in four salts with nearly degenerate d orbitals Fe's Mössbauer splittings were mostly 1.6 to 3 times too large."}, "notes": ["The gradients are for atoms at rest. Vzz is the tensor's principal value of largest size. A coupling is the size of eQVzz/h, for the isotope's tabulated quadrupole moment Q (Stone, IAEA, INDC(NDS)-0833, 2021). A site's number counts its element's sites in the structure's order.", "The gradients are those of the magnetic state, whose order, uneven filling of the orbitals or slight distortion can give a site a gradient or an asymmetry that the structure's symmetry forbids. Where it makes a site's atoms differ, the largest is given. An NQR line leaves out the hyperfine field of that order, which would split it.", "The remaining notes are on the crystal's structure and ground state.", "In our tests on five chlorides and bromides, the gap in r²SCAN with a U was up to 1.5 eV too narrow. We have tested no fluoride, whose gap may be several eV too narrow.", "r²SCAN+U can choose the wrong magnetic order, or give one to a crystal that really has none.", "With a U, an order of the d orbitals can distort a crystal far more than it really does."], "caution": "The crystal's structure or ground state is in some doubt; see the notes after the results.", "values": {"sites": {"Cu": {"Vzz_1e21_V_per_m2": 29.5, "asymmetry": 0.06, "Vzz_axis": "towards a neighbouring F", "isotope": "63Cu", "quadrupole_coupling_size_MHz": 157, "highest_NQR_line_MHz": 78.5}, "Cd": {"Vzz_1e21_V_per_m2": 4.73, "asymmetry": 0.22}, "Zn": {"Vzz_1e21_V_per_m2": -2.04, "asymmetry": 0.68, "isotope": "67Zn", "quadrupole_coupling_size_MHz": 6.01, "highest_NQR_line_MHz": 1.68}, "F1": {"Vzz_1e21_V_per_m2": -7.77, "asymmetry": 0.57}, "F2": {"Vzz_1e21_V_per_m2": -7.67, "asymmetry": 0.59}, "F3": {"Vzz_1e21_V_per_m2": -8.84, "asymmetry": 0.62}}}, "structure": {"cell": {"a": 5.143, "b": 9.289, "c": 9.514, "beta": 91.28}, "sites": [["Cu", "4e", 0, 0.3336, 0.25], ["Cd", "4a", 0, 0, 0], ["Zn", "4e", 0, 0.6628, 0.25], ["F", "8f", 0.1525, 0.4967, 0.6347], ["F", "8f", 0.176, 0.1744, 0.1313], ["F", "8f", 0.1861, 0.1745, 0.6411]], "relaxed_in": "r²SCAN+U (U = 3 eV on Cu)", "starting_structure": "a calculated one from the Alexandria database"}, "ground_state": {"method": "r²SCAN+U", "program": "dft", "energy_above_hull_meV_per_atom": 34, "magnetic_order": "antiferromagnetic", "kind_of_order_is_decided_in_this_method": false}, "notes_on_the_results": {"notes": ["By Löwdin's projections, Cu's d orbitals hold 9.14 electrons, and dxy + dx²−y² − (dxz + dyz)/2 − dz² is +0.82, with z along the axis of Vzz. These counts move charge from anions to cations, so they compare only between sites with like neighbours, and to about 0.03 electron. A positive imbalance makes Vzz more positive, but uneven p orbitals, which aren't counted, often outweigh it.", "The remaining notes are on the crystal's structure and ground state.", "The crystal's relaxation began in space group P-31c with 18 atoms in the primitive cell, and didn't keep that symmetry.", "The magnetic order is undecided, since the lowest states are too close to rank with confidence.", "The gap depends on the order: in r²SCAN+U and on the same k-points, another state, with a net moment of 1.0 μB per formula unit, has a gap that is 0.15 eV narrower.", "The electrons with a U may settle in several states, and this is the lowest that a search found in this cell."]}, "run_times": {"this_property": ["r²SCAN+U single point with electric field gradients (18 atoms, 160 k-points, spin-polarised): 72 s on 16 vCPUs (Intel Xeon).", "r²SCAN+U single point (18 atoms, 160 k-points, spin-polarised): 79 s on 16 vCPUs (Intel Xeon).", "Together these used 40 vCPU-minutes."]}}